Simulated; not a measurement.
{"formula": "Sc2MnRh3", "space_group": "Cmmm", "property": "magnetic moments under pressure", "method": {"name": "r²SCAN, from cells of slightly less and more volume with the shape and atoms relaxed, at 0 K", "program": "dft", "known_error": "In our tests of r²SCAN on three strongly magnetic metals, the net moment's fall with pressure was within 12% of the measured one in two of them, but three times too small in YFe₂, and in 29 crystals whose d ln m/d ln V was 1 or more, another meta-GGA found no magnetic order in half, and typically differed by a factor of two in the rest."}, "notes": ["The remaining notes are on the crystal's structure and ground state.", "r²SCAN can give a metal moments that are too large, or that the real one lacks, and can choose the wrong order."], "values": {"log_moment_slope_with_log_volume": 0.38, "hydrostatic_bulk_modulus_GPa": 157}, "structure": {"cell": {"a": 4.409, "b": 13.275, "c": 3.207}, "sites": [["Sc", "4i", 0, 0.3383, 0], ["Mn", "2a", 0, 0, 0], ["Rh", "2c", 0.5, 0, 0.5], ["Rh", "4j", 0, 0.1653, 0.5]], "relaxed_in": "r²SCAN", "starting_structure": "a calculated one from the Alexandria database"}, "ground_state": {"method": "r²SCAN", "program": "dft", "energy_above_hull_meV_per_atom": 12, "magnetic_order": "ferromagnetic"}, "notes_on_the_results": {"notes": ["With 2% less and more volume (steps of 0.02 in ln V), and the shape and atoms relaxed, in the same magnetic order, the pressure changes by +3.27 and −2.99 GPa, which is a bulk modulus of 157 GPa. Each 1% of volume changes a by 0.33%, b by 0.34% and c by 0.33%.", "The integral of the spin density's size, which is 0.93 μB per atom, changes by −0.77% when squeezed and by +0.76% when stretched, so d ln m/d ln V is 0.38. The net moment changes by −0.010 and +0.011 μB per formula unit.", "The remaining notes are on the crystal's structure and ground state.", "The crystal lies 12 meV per atom above another structure of this formula, one built by analogy with a form of Sc₂Rh₃Cd, in space group P-3m1."]}, "run_times": {"this_property": ["r²SCAN relaxation in a fixed cell, 8 runs (6 atoms, 972 k-points, spin-polarised): from 10 s to 66 s (both of those: 3 steps) on 16 vCPUs, summing to 3.3 min."]}}